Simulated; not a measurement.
{"material": "amorphous SiO₂/largely crystalline HfO₂ with an oxide layer of 75% Eu and 25% La", "family": "dipole layers between amorphous silica and largely crystalline hafnia", "design": {"dopant": "Eu", "codopant": "La", "share": 25}, "added_cations_1e14_per_cm2": {"Eu": 5.44, "La": 1.81}, "method": "Learned potentials made this structure. NEP89 quenched the two films, and PET-MAD relaxed them, and then, with every mass set to 25 u, melted the middle of the stack at 5000 K, held it at 3200 K for 4.5 ps, cooled it to 1400 K in 9 ps and then to 100 K, and relaxed it. r²SCAN in VASP at 420 eV (PAW, Γ point, dipole correction) then relaxed it for up to 12 steps, towards 0.12 eV/Å. Atoms tagged 0 stayed where the potentials put them, and those tagged 2 moved as one body. A threshold shift is the vacuum step of a blank, which is the same stack with a layer of HfO₂, less this stack's. The learned potential is poor for open 4f shells, so it melted Y in place of Eu, and only the DFT relaxation tells the two apart. There Eu is trivalent, with its 4f electrons held in the core, so their levels are left out of the gap. Our DFT code has no PAW file of Eu, Gd or Yb with 4f in the core, so VASP calculated these cells. The undoped ones are our DFT code's.", "check_against_measurements": "This method missed its check: for six elements, differences between mean shifts were 0.32 V off, where 0.25 was allowed and predicting no change gives 0.44. That supports a large change's direction, and not its size. The other quantities are unchecked. No measured shift was compared for Eu.", "limits": "There is no silicon channel, gate metal or fixed charge, and the layer was put at the interface by hand. The potentials have no explicit long-range electrostatics. PET-MAD's energies favour large dipoles more than r²SCAN's do, so it probably exaggerates differences between layers. The slab's free faces can set its gap. The melt's height is fixed by an assumed volume for each oxide, which the added thickness mostly repeats.", "note": "This is one small glass. Its step scatters from glass to glass by 0.6 to 1.2 V, depending on the layer, so only the mean of many is a prediction. A state's shares are of its weight inside VASP's PAW spheres, and another division would give other shares.", "zero_of_the_shifts": "The blank only adds HfO₂ to HfO₂, which should shift nothing, yet its vacuum step lies 0.26 ± 0.05 V from that of the stack with no layer, for an unknown cause. So the zero of these shifts is unsure by about that much, and those from the blank were mostly more negative than the measured ones.", "threshold_shift_of_all_cells_V": {"mean": -0.453, "standard_error": 0.068, "cells": 128, "mean_from_the_stack_with_no_layer": -0.188}, "r2SCAN": {"vacuum_step_hafnia_less_silica_eV": -0.748, "slab_gap_eV": 4.006, "highest_filled_state_shares": {"Si": 0.0, "O": 0.93, "Hf": 0.07, "Eu": 0.0, "La": 0.0}, "lowest_empty_state_shares": {"Si": 0.0, "O": 0.05, "Hf": 0.02, "Eu": 0.07, "La": 0.86}, "threshold_shift_V": -0.656, "largest_force_left_eV_per_angstrom": 0.088, "dopants": {"Eu": {"effective_coordination_number": 5.97, "oxygen_bond_angstrom": 2.356, "share_of_its_oxygens_on_Si": 0.3, "share_of_its_oxygens_on_Hf": 0.79}, "La": {"effective_coordination_number": 4.65, "oxygen_bond_angstrom": 2.402, "share_of_its_oxygens_on_Si": 0.6, "share_of_its_oxygens_on_Hf": 0.5}}, "Si_O_Si_bridges": 43, "oxygens_on_one_Si": 11, "O_O_bonds": 0}, "structure_from_the_learned_potentials": {"cell_angstrom": [10.5, 10.5, 29.0], "elements": "Si O Si O O Si Si O Si O O O O Si O Si O O O O Si O Si O O Si Si Si O O O O Si O O Si O O O Si O O O Si O Si O O O O O O O Si Si O O O O O O O Si Si Si O Si O O Si O O O Hf O O O Hf Hf O Hf O O O O O O O O O O Hf O O O Hf O O O Hf O O O O O Hf O O O Hf O Hf O Hf Hf O Hf O O O O O Hf Hf O Hf Hf O O O Hf O Hf Hf O O Hf O O O Hf O Hf Hf Eu La O Eu O O O O O O O O O O La O Eu Eu Eu Eu", "tags": "00001100011011111111101000011110101011010100110101001100111000000000110012211121221212212221111111212211222122122122121112221111221221122122211111111111111111111111", "positions_angstrom": [[4.75, 7.036, 8.491], [2.42, 5.132, 5.745], [0.911, 1.338, 6.01], [9.968, 1.146, 5.241], [8.33, 9.602, 10.927], [7.346, 5.671, 9.168], [4.015, 5.354, 6.123], [6.361, 6.863, 8.701], [9.177, 10.267, 5.674], [10.12, 8.363, 9.484], [6.355, 9.555, 12.269], [8.077, 5.046, 7.844], [10.02, 5.574, 12.469], [4.196, 1.035, 10.807], [8.472, 6.236, 10.138], [9.89, 9.692, 10.431], [3.01, 4.529, 10.07], [6.336, 4.767, 10.14], [4.436, 1.116, 9.214], [2.068, 8.718, 9.47], [1.613, 4.689, 9.252], [4.184, 5.686, 7.732], [3.167, 8.511, 10.631], [8.884, 2.545, 7.956], [4.571, 6.675, 5.335], [6.017, 2.934, 6.098], [1.333, 4.062, 6.339], [7.059, 0.245, 11.306], [2.977, 7.934, 12.149], [7.076, 4.722, 12.725], [3.714, 10.0, 11.06], [9.097, 10.41, 7.314], [0.304, 4.295, 11.922], [2.568, 8.235, 5.354], [1.893, 4.21, 12.428], [8.727, 3.839, 6.983], [0.262, 9.422, 11.757], [6.934, 0.788, 9.691], [7.56, 3.459, 5.893], [5.959, 5.246, 11.67], [10.188, 4.301, 6.346], [7.924, 1.341, 12.249], [1.618, 2.688, 5.504], [0.97, 7.788, 8.707], [1.302, 6.243, 8.909], [10.232, 0.517, 15.606], [4.386, 8.223, 7.431], [9.921, 0.722, 13.966], [6.209, 0.022, 7.35], [9.985, 0.641, 9.704], [0.701, 8.116, 7.172], [10.209, 9.089, 5.154], [0.445, 4.183, 10.268], [3.156, 3.806, 11.504], [6.171, 10.5, 5.72], [0.667, 1.459, 7.61], [5.871, 6.835, 11.906], [4.62, 4.287, 12.115], [4.174, 7.46, 9.923], [5.818, 1.536, 5.259], [7.659, 10.104, 5.144], [1.819, 3.884, 7.86], [4.148, 8.184, 5.808], [5.887, 1.155, 8.46], [1.2, 8.951, 5.868], [4.926, 4.071, 5.706], [9.696, 1.158, 8.2], [5.078, 9.391, 5.219], [10.117, 2.892, 12.41], [9.122, 1.93, 13.203], [1.77, 10.483, 5.88], [5.759, 2.565, 7.669], [3.954, 3.148, 18.962], [4.373, 2.444, 23.432], [0.372, 9.447, 21.843], [3.963, 7.069, 18.874], [0.106, 8.123, 17.764], [4.797, 8.967, 19.18], [7.039, 7.694, 22.329], [8.9, 10.318, 16.273], [4.375, 5.942, 23.43], [3.23, 0.694, 23.853], [9.606, 10.215, 19.146], [5.672, 7.692, 23.801], [5.837, 4.474, 15.349], [0.375, 5.946, 21.843], [5.623, 9.446, 21.845], [8.353, 3.945, 16.973], [0.42, 4.194, 23.798], [8.149, 2.444, 22.04], [8.151, 5.944, 22.038], [4.861, 3.286, 16.701], [6.621, 8.484, 19.342], [3.652, 9.635, 14.228], [8.828, 6.578, 19.269], [3.262, 5.156, 18.794], [5.58, 5.016, 18.033], [1.471, 0.678, 20.222], [8.479, 4.194, 23.851], [0.205, 5.874, 19.769], [5.62, 2.445, 21.844], [3.231, 7.695, 23.852], [4.899, 9.12, 17.186], [4.514, 0.554, 19.559], [0.37, 2.443, 21.84], [9.624, 2.443, 23.428], [3.228, 4.194, 23.856], [1.336, 7.571, 20.196], [5.67, 4.193, 23.8], [9.627, 9.443, 23.431], [7.431, 6.659, 16.936], [9.624, 5.943, 23.428], [0.423, 0.695, 23.8], [3.267, 9.893, 16.228], [1.788, 4.194, 22.327], [2.901, 9.445, 22.041], [4.948, 8.415, 13.099], [5.623, 5.943, 21.844], [3.41, 4.791, 16.811], [7.36, 1.045, 20.19], [9.613, 4.08, 19.151], [8.481, 0.696, 23.855], [4.375, 9.444, 23.43], [7.038, 0.694, 22.33], [1.832, 4.568, 20.215], [0.85, 9.347, 19.401], [7.571, 5.097, 18.54], [3.175, 2.174, 11.361], [2.898, 2.445, 22.042], [2.902, 5.943, 22.041], [2.756, 1.468, 18.727], [5.671, 0.696, 23.802], [1.787, 0.693, 22.326], [0.893, 7.027, 16.296], [2.712, 7.798, 16.041], [8.15, 9.444, 22.047], [1.789, 7.694, 22.327], [1.191, 10.307, 15.583], [8.48, 7.691, 23.855], [0.422, 7.695, 23.799], [7.037, 4.194, 22.327], [5.733, 1.884, 15.289], [5.852, 2.199, 19.758], [10.459, 3.802, 17.253], [6.1, 2.787, 13.41], [8.546, 7.308, 11.94], [1.015, 2.434, 18.36], [8.37, 8.528, 18.03], [1.228, 5.557, 18.006], [3.483, 1.438, 16.813], [2.426, 9.878, 18.207], [5.677, 7.478, 14.594], [0.131, 7.771, 14.618], [10.106, 2.045, 16.2], [6.329, 2.365, 17.819], [8.215, 2.761, 14.292], [5.55, 1.299, 11.678], [10.402, 5.247, 15.836], [8.054, 5.35, 15.017], [6.937, 4.0, 20.15], [9.8, 1.811, 19.958], [7.696, 1.78, 16.277], [1.426, 9.076, 13.545], [5.004, 6.689, 16.536]]}, "structure_after_r2SCAN": {"cell_angstrom": [10.5, 10.5, 29.0], "elements": "Si O Si O O Si Si O Si O O O O Si O Si O O O O Si O Si O O Si Si Si O O O O Si O O Si O O O Si O O O Si O Si O O O O O O O Si Si O O O O O O O Si Si Si O Si O O Si O O O Hf O O O Hf Hf O Hf O O O O O O O O O O Hf O O O Hf O O O Hf O O O O O Hf O O O Hf O Hf O Hf Hf O Hf O O O O O Hf Hf O Hf Hf O O O Hf O Hf Hf O O Hf O O O Hf O Hf Hf Eu La O Eu O O O O O O O O O O La O Eu Eu Eu Eu", "tags": "00001100011011111111101000011110101011010100110101001100111000000000110012211121221212212221111111212211222122122122121112221111221221122122211111111111111111111111", "positions_angstrom": [[4.75, 7.036, 8.491], [2.42, 5.132, 5.745], [0.911, 1.338, 6.01], [9.968, 1.146, 5.241], [8.244, 9.472, 10.79], [7.35, 5.668, 9.162], [4.015, 5.354, 6.123], [6.361, 6.863, 8.701], [9.177, 10.267, 5.674], [10.084, 8.312, 9.394], [6.372, 9.447, 12.227], [8.077, 5.046, 7.844], [9.943, 5.34, 12.535], [4.18, 0.975, 10.783], [8.45, 6.222, 10.174], [9.819, 9.589, 10.376], [3.02, 4.527, 10.063], [6.356, 4.692, 10.078], [4.431, 1.045, 9.192], [2.043, 8.718, 9.483], [1.621, 4.688, 9.25], [4.184, 5.686, 7.732], [3.156, 8.482, 10.621], [8.884, 2.545, 7.956], [4.571, 6.675, 5.335], [6.017, 2.934, 6.098], [1.333, 4.062, 6.339], [7.047, 0.142, 11.235], [3.002, 7.794, 12.085], [7.126, 4.663, 12.658], [3.621, 9.98, 11.079], [9.097, 10.41, 7.314], [0.314, 4.153, 11.91], [2.568, 8.235, 5.354], [1.908, 4.161, 12.412], [8.727, 3.839, 6.983], [0.12, 9.205, 11.733], [6.954, 0.794, 9.656], [7.56, 3.459, 5.893], [5.99, 5.153, 11.612], [10.188, 4.301, 6.346], [7.99, 1.175, 12.165], [1.618, 2.688, 5.504], [0.97, 7.788, 8.707], [1.316, 6.242, 8.912], [10.364, 0.158, 15.497], [4.386, 8.223, 7.431], [9.987, 0.473, 13.872], [6.209, 0.022, 7.35], [9.97, 0.569, 9.695], [0.701, 8.116, 7.172], [10.209, 9.089, 5.154], [0.453, 4.156, 10.256], [3.175, 3.776, 11.48], [6.171, 10.5, 5.72], [0.667, 1.459, 7.61], [5.855, 6.736, 11.797], [4.643, 4.232, 12.081], [4.182, 7.481, 9.901], [5.818, 1.536, 5.259], [7.659, 10.104, 5.144], [1.819, 3.884, 7.86], [4.148, 8.184, 5.808], [5.887, 1.155, 8.46], [1.2, 8.951, 5.868], [4.926, 4.071, 5.706], [9.696, 1.158, 8.2], [5.078, 9.391, 5.219], [10.238, 2.667, 12.313], [9.226, 1.706, 13.098], [1.77, 10.483, 5.88], [5.759, 2.565, 7.669], [4.146, 2.697, 18.814], [4.566, 1.921, 23.229], [0.566, 8.925, 21.641], [4.113, 6.64, 18.731], [0.303, 7.651, 17.635], [4.98, 8.489, 19.106], [7.232, 7.171, 22.126], [9.059, 9.885, 16.117], [4.569, 5.42, 23.228], [3.423, 0.172, 23.651], [9.798, 9.74, 18.983], [5.865, 7.17, 23.599], [5.917, 4.148, 15.238], [0.568, 5.423, 21.641], [5.817, 8.924, 21.643], [8.548, 3.564, 16.835], [0.613, 3.671, 23.596], [8.342, 1.921, 21.838], [8.345, 5.421, 21.836], [4.999, 2.881, 16.596], [6.772, 7.917, 19.244], [3.75, 9.362, 14.165], [9.009, 6.103, 19.098], [3.44, 4.714, 18.662], [5.729, 4.591, 17.934], [1.658, 0.192, 20.052], [8.673, 3.671, 23.649], [0.376, 5.412, 19.605], [5.814, 1.922, 21.642], [3.424, 7.172, 23.65], [5.057, 8.713, 17.11], [4.668, 0.084, 19.417], [0.563, 1.92, 21.638], [9.818, 1.92, 23.226], [3.422, 3.672, 23.654], [1.523, 7.084, 20.024], [5.864, 3.67, 23.598], [9.821, 8.92, 23.229], [7.594, 6.198, 16.781], [9.817, 5.42, 23.226], [0.616, 0.172, 23.598], [3.442, 9.496, 16.155], [1.981, 3.671, 22.125], [3.094, 8.922, 21.839], [5.041, 8.242, 13.045], [5.817, 5.421, 21.641], [3.546, 4.345, 16.69], [7.492, 0.513, 19.996], [9.808, 3.642, 18.994], [8.675, 0.173, 23.653], [4.568, 8.922, 23.228], [7.231, 0.171, 22.128], [2.013, 4.08, 20.028], [1.025, 8.871, 19.254], [7.73, 4.645, 18.385], [3.2, 2.15, 11.323], [3.092, 1.922, 21.84], [3.095, 5.42, 21.839], [2.922, 1.023, 18.601], [5.864, 0.173, 23.6], [1.981, 0.171, 22.124], [1.08, 6.578, 16.164], [2.844, 7.409, 15.844], [8.343, 8.922, 21.845], [1.983, 7.171, 22.125], [1.327, 9.987, 15.468], [8.674, 7.168, 23.652], [0.615, 7.173, 23.597], [7.23, 3.671, 22.125], [5.827, 1.554, 15.156], [6.009, 1.708, 19.59], [10.665, 3.391, 17.127], [6.158, 2.662, 13.348], [8.523, 7.236, 12.012], [1.237, 2.014, 18.179], [8.526, 8.097, 17.873], [1.395, 5.126, 17.853], [3.672, 1.002, 16.705], [2.552, 9.455, 18.044], [5.922, 7.32, 14.455], [0.16, 7.381, 14.59], [10.236, 1.655, 16.123], [6.49, 1.983, 17.679], [8.349, 2.565, 14.188], [5.561, 1.169, 11.622], [10.646, 4.787, 15.659], [8.366, 5.008, 14.879], [7.157, 3.474, 19.972], [9.919, 1.362, 19.774], [7.829, 1.371, 16.116], [1.444, 8.775, 13.496], [5.184, 6.265, 16.348]]}, "run_times": ["melt and quench of 2 cells with the learned potential PET-MAD, 64 runs (164 atoms): 1,841 to 7,386 s each on 4 vCPUs (AMD EPYC, Intel Xeon).", "r²SCAN relaxation in VASP, 128 runs (164 atoms): 1,684 to 7,032 s each on 16 vCPUs (AMD EPYC, Intel Xeon).", "HSE06 single point in VASP, 4 runs (164 atoms): 1,469 to 5,395 s each on 16 vCPUs (AMD EPYC, Intel Xeon)."]}